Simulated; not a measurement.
{"formula": "WSi2", "space_group": "I4/mmm", "property": "dilute substitutional solute", "of": {"solute": "Pd"}, "method": {"name": "r²SCAN supercell, relaxed in a fixed cell and corrected for its strain", "program": "dft", "known_error": "In pure non-magnetic metals, plain r²SCAN missed 22 measured heats of solution by 0.13 eV on average and up to 0.5, 32 changes of volume by 0.6 Å³ and up to 3.8, with transition metals' the worst, and 18 bindings with a vacancy by 0.07 eV and up to 0.2, and all three heats at saturation were 0.3 to 0.7 eV too high; no compound was checked."}, "notes": ["One atom of Pd took the place of one of W or Si in a supercell of 60 atoms that repeats every 10.2 Å, and the atoms were relaxed in the fixed cell. Each of two unlike sites was calculated.", "No site between the atoms was calculated. Each relaxation kept its starting symmetry, so a lower form with less would have been missed. Zero-point motion and the entropy of vibrations are left out.", "The values leave out spin–orbit coupling."], "caution": "Some of these results are doubtful; see the notes after them.", "values": {"replaces": "W", "heat_of_solution_from_its_element_eV": 1.14, "chemical_potential_of_the_replaced_atom_for_that_heat_from_its_element_eV": -0.94, "heat_of_solution_at_saturation_eV": 2.16, "change_of_volume_Å3_per_solute_atom": 2.5, "strongest_binding_with_a_neighbouring_vacancy_eV": null}, "structure": {"cell": {"a": 3.212, "c": 7.803}, "sites": [["W", "2a", 0, 0, 0], ["Si", "4e", 0, 0, 0.3349]], "relaxed_in": "r²SCAN", "starting_structure": "a measured one from the Crystallography Open Database"}, "ground_state": {"method": "r²SCAN", "program": "dft", "energy_above_hull_meV_per_atom": 0, "magnetic_order": "none"}, "notes_on_the_results": {"notes": ["With a vacancy of Si at 2.61 Å, a check fails. The electrons or holes that it frees crowd the bands of so small a supercell, which can make its energy far too high. So any figure below for the binding energy is only as calculated, and doesn't count as a value.", "Its heat of solution on W is 1.14 eV, counted from fcc Pd (space group Fm-3m, ferromagnetic in r²SCAN, unlike the real metal; the moments lower it by about 10 meV per atom). That is for the growth of the host that favours the solute most, with a chemical potential, counted from the element at 0 K, of −0.94 eV for W, in equilibrium with elemental Si. It would be 1.65 eV on Si, in the growth that favours each. So those differences aren't site preferences. In a growth in which the host is poorest in W, the Pd prefers the site of W to that of Si by 0.97 eV. In a growth in which the host is poorest in Si, the Pd prefers the site of Si to that of W by 0.40 eV. At saturation the heat on W is 2.16 eV, with chemical potentials, counted from the elements at 0 K, of −1.02 eV for Pd and −0.94 eV for W, in equilibrium with elemental Si and solid Pd₂Si from the Materials Project. The higher that is, the less dissolves.", "Relaxing moves the nearest atoms: 10 Si by 0.03 Å outwards on average. By the cell's stress and the host's bulk modulus, each atom of Pd would swell the crystal by 2.5 Å³, or 19% of a mean atom's volume. The Pd has next to no moment.", "Its binding energy with a vacancy of Si at 2.61 Å is 1.59 eV, so they attract. There the Pd, which is on W, moves 0.10 Å away from the empty site. With other neighbours it is 1.07 eV for Si at 2.61 Å and −0.10 eV for W at 3.21 Å. Each is counted from the solute and the vacancy in cells of their own, with every cell corrected for its strain. A lone vacancy takes 2.21 eV on W and 2.37 eV on Si, in the growth for which the heat of solution is given.", "The remaining notes are on the crystal's structure and ground state.", "Learned potentials relaxed some other structures of this formula and put them higher, and DFT didn't calculate them, so one may still be lower."]}, "run_times": {"this_property": ["Choice of a supercell: 3 s on 16 vCPUs (AMD EPYC).", "r²SCAN single point (3 atoms, 4,000 k-points): 46 s on 4 vCPUs (Intel Xeon 6975P-C).", "r²SCAN single point, 19 runs: from 13 s (3 atoms, 4,000 k-points) to 4.8 min (59 atoms, 200 k-points) on 16 vCPUs (AMD EPYC), summing to 23 min.", "r²SCAN relaxation in a fixed cell, 14 runs (3×3×3 k-mesh): from 15 s (60 atoms, 5 steps) to 83 s (59 atoms, 6 steps) on 16 vCPUs (AMD EPYC), summing to 8.6 min.", "Together these used 8.6 vCPU-hours.", "Its runs, timed or not, include those on the perfect crystal, but not any shared ones behind its elements' energies and its competing phases."]}}